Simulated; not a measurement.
{"series": "Core levels of the products of the adsorption of compounds of Al on Si(111), with one Cl on each top Si atom", "what_changes": "the ligands", "about": "These values are gathered from the members' own records, and the series may have further members that aren't given here. A pair of members is compared in the methods that have both. The methods disagree on it if two put it in opposite orders, each by more than any stated margin, and it's otherwise too close to tell if one is within that margin. Signs are counted likewise. A percentage is null where the mean size is within the margin. Agreement between methods doesn't show that they're right.", "quantities": [{"quantity": "Al 2p3/2 binding energy from the clean face's vacuum level, in eV", "methods_and_checks": ["Plane-wave PAW DFT in VASP 6.6.1, as the difference of total energies with and without a core hole, corrected on a surface for the hole's periodic images. Each functional takes the same structure, which r²SCAN+rVV10 in our DFT code relaxed, mostly from a learned potential's proposal. Each element's binding energies are tied to one measured line, so the functionals' agreement on their size shows little, and it's their changes between members that test them. The runs have a frozen core, and on our test molecules r²SCAN's 2p shifts of Al, Si, P and S were on average 6 to 7% larger than all-electron PySCF's, by up to 0.6 eV, and some metals' were off by as large a share or more. A small shift whose initial- and final-state parts nearly cancel can be off by a larger one. A member with unlike atoms of an element gives the sort that its note names. Unless the quantity names an element, that atom can be of another element from one member to the next, as the one that binds comes first. Outside metals each face has its own zero, its vacuum level, so a change of binding energy between faces includes that of their potentials, and spectra wouldn't show it as it stands. Members can differ in their site and coverage, and their own records have the known errors."], "members": [{"member": "AlMe3", "note": "2p3/2 of Al in C2H6Al, bonded to 2 C, and to Cl of the surface; its sort is unchecked against measurements", "r²SCAN": 79.27, "HSE06": 79.27, "PBEsol": 79.12}, {"member": "AlMe2(OiPr)", "note": "2p3/2 of Al in C4H10AlO, bonded to O and C, and to Cl of the surface; its sort is unchecked against measurements", "r²SCAN": 79.68, "HSE06": 79.7, "PBEsol": 79.51}], "agreement": {"margin": 0.1, "all methods": {"on_each_member's_sign": {"agree": 2, "disagree": 0}, "on_each_pair's_order": {"agree": 1, "disagree": 0}}, "HSE06 against r²SCAN": {"on_each_member's_sign": {"agree": 2, "disagree": 0}, "on_each_pair's_order": {"agree": 1, "disagree": 0}, "mean_difference": 0.01, "mean_absolute_difference_as_percent_of_the_mean_size": 0.0, "mean_absolute_difference_in_changes_between_members_as_percent_of_their_mean_size": 4.9}, "PBEsol against r²SCAN": {"on_each_member's_sign": {"agree": 2, "disagree": 0}, "on_each_pair's_order": {"agree": 1, "disagree": 0}, "mean_difference": -0.16, "mean_absolute_difference_as_percent_of_the_mean_size": 0.2, "mean_absolute_difference_in_changes_between_members_as_percent_of_their_mean_size": 4.9}}}, {"quantity": "shift of the named atom's line from the free molecule's, in eV", "methods_and_checks": ["Plane-wave PAW DFT in VASP 6.6.1, as the difference of total energies with and without a core hole, corrected on a surface for the hole's periodic images. Each functional takes the same structure, which r²SCAN+rVV10 in our DFT code relaxed, mostly from a learned potential's proposal. Each element's binding energies are tied to one measured line, so the functionals' agreement on their size shows little, and it's their changes between members that test them. The runs have a frozen core, and on our test molecules r²SCAN's 2p shifts of Al, Si, P and S were on average 6 to 7% larger than all-electron PySCF's, by up to 0.6 eV, and some metals' were off by as large a share or more. A small shift whose initial- and final-state parts nearly cancel can be off by a larger one. A member with unlike atoms of an element gives the sort that its note names. Unless the quantity names an element, that atom can be of another element from one member to the next, as the one that binds comes first. Outside metals each face has its own zero, its vacuum level, so a change of binding energy between faces includes that of their potentials, and spectra wouldn't show it as it stands. Members can differ in their site and coverage, and their own records have the known errors."], "members": [{"member": "AlMe3", "note": "2p3/2 of Al in C2H6Al, bonded to 2 C, and to Cl of the surface; counted from free AlMe3's Al bonded to 3 C; its sort is unchecked against measurements", "r²SCAN": -0.07, "HSE06": -0.03, "PBEsol": -0.19}, {"member": "AlMe2(OiPr)", "note": "2p3/2 of Al in C4H10AlO, bonded to O and C, and to Cl of the surface; counted from free AlMe2(OiPr)'s Al bonded to O and 2 C; its sort is unchecked against measurements", "r²SCAN": 0.24, "HSE06": 0.27, "PBEsol": 0.14}], "agreement": {"margin": 0.1, "all methods": {"on_each_member's_sign": {"agree": 1, "disagree": 0, "too_close_to_tell": 1}, "on_each_pair's_order": {"agree": 1, "disagree": 0}}, "HSE06 against r²SCAN": {"on_each_member's_sign": {"agree": 1, "disagree": 0, "too_close_to_tell": 1}, "on_each_pair's_order": {"agree": 1, "disagree": 0}, "mean_difference": 0.035, "mean_absolute_difference_as_percent_of_the_mean_size": 22.6, "mean_absolute_difference_in_changes_between_members_as_percent_of_their_mean_size": 3.2}, "PBEsol against r²SCAN": {"on_each_member's_sign": {"agree": 1, "disagree": 0, "too_close_to_tell": 1}, "on_each_pair's_order": {"agree": 1, "disagree": 0}, "mean_difference": -0.11, "mean_absolute_difference_as_percent_of_the_mean_size": 71.0, "mean_absolute_difference_in_changes_between_members_as_percent_of_their_mean_size": 6.5}}}, {"quantity": "C 1s binding energy from the clean face's vacuum level, in eV", "methods_and_checks": ["Plane-wave PAW DFT in VASP 6.6.1, as the difference of total energies with and without a core hole, corrected on a surface for the hole's periodic images. Each functional takes the same structure, which r²SCAN+rVV10 in our DFT code relaxed, mostly from a learned potential's proposal. Each element's binding energies are tied to one measured line, so the functionals' agreement on their size shows little, and it's their changes between members that test them. The runs have a frozen core, and on our test molecules r²SCAN's 2p shifts of Al, Si, P and S were on average 6 to 7% larger than all-electron PySCF's, by up to 0.6 eV, and some metals' were off by as large a share or more. A small shift whose initial- and final-state parts nearly cancel can be off by a larger one. A member with unlike atoms of an element gives the sort that its note names. Unless the quantity names an element, that atom can be of another element from one member to the next, as the one that binds comes first. Outside metals each face has its own zero, its vacuum level, so a change of binding energy between faces includes that of their potentials, and spectra wouldn't show it as it stands. Members can differ in their site and coverage, and their own records have the known errors."], "members": [{"member": "AlMe3", "note": "1s of C in CH3, bonded to 3 H, and to Si of the surface; its sort is unchecked against measurements", "r²SCAN": 289.22, "HSE06": 289.27, "PBEsol": 289.16}, {"member": "AlMe2(OiPr)", "note": "1s of C in CH3, bonded to 3 H, and to Si of the surface; its sort is unchecked against measurements", "r²SCAN": 288.94, "HSE06": 288.99, "PBEsol": 288.89}], "agreement": {"margin": 0.1, "all methods": {"on_each_member's_sign": {"agree": 2, "disagree": 0}, "on_each_pair's_order": {"agree": 1, "disagree": 0}}, "HSE06 against r²SCAN": {"on_each_member's_sign": {"agree": 2, "disagree": 0}, "on_each_pair's_order": {"agree": 1, "disagree": 0}, "mean_difference": 0.05, "mean_absolute_difference_as_percent_of_the_mean_size": 0.0, "mean_absolute_difference_in_changes_between_members_as_percent_of_their_mean_size": 0.0}, "PBEsol against r²SCAN": {"on_each_member's_sign": {"agree": 2, "disagree": 0}, "on_each_pair's_order": {"agree": 1, "disagree": 0}, "mean_difference": -0.055, "mean_absolute_difference_as_percent_of_the_mean_size": 0.0, "mean_absolute_difference_in_changes_between_members_as_percent_of_their_mean_size": 3.6}}}, {"quantity": "shift from the substrate's own line, of a surface atom that the species has changed, in eV", "methods_and_checks": ["Plane-wave PAW DFT in VASP 6.6.1, as the difference of total energies with and without a core hole, corrected on a surface for the hole's periodic images. Each functional takes the same structure, which r²SCAN+rVV10 in our DFT code relaxed, mostly from a learned potential's proposal. Each element's binding energies are tied to one measured line, so the functionals' agreement on their size shows little, and it's their changes between members that test them. The runs have a frozen core, and on our test molecules r²SCAN's 2p shifts of Al, Si, P and S were on average 6 to 7% larger than all-electron PySCF's, by up to 0.6 eV, and some metals' were off by as large a share or more. A small shift whose initial- and final-state parts nearly cancel can be off by a larger one. A member with unlike atoms of an element gives the sort that its note names. Unless the quantity names an element, that atom can be of another element from one member to the next, as the one that binds comes first. Outside metals each face has its own zero, its vacuum level, so a change of binding energy between faces includes that of their potentials, and spectra wouldn't show it as it stands. Members can differ in their site and coverage, and their own records have the known errors."], "members": [{"member": "AlMe3", "note": "2p3/2 of surface Si bonded to 3 Si, and to C of the species; its sort is unchecked against measurements", "r²SCAN": 0.12, "HSE06": 0.1, "PBEsol": 0.09}, {"member": "AlMe2(OiPr)", "note": "2p3/2 of surface Si bonded to 3 Si, and to C of the species; its sort is unchecked against measurements", "r²SCAN": 0.04, "HSE06": 0.01, "PBEsol": 0.01}], "agreement": {"margin": 0.1, "all methods": {"on_each_member's_sign": {"agree": 0, "disagree": 0, "too_close_to_tell": 2}, "on_each_pair's_order": {"agree": 0, "disagree": 0, "too_close_to_tell": 1}}, "HSE06 against r²SCAN": {"on_each_member's_sign": {"agree": 0, "disagree": 0, "too_close_to_tell": 2}, "on_each_pair's_order": {"agree": 0, "disagree": 0, "too_close_to_tell": 1}, "mean_difference": -0.025, "mean_absolute_difference_as_percent_of_the_mean_size": null, "mean_absolute_difference_in_changes_between_members_as_percent_of_their_mean_size": null}, "PBEsol against r²SCAN": {"on_each_member's_sign": {"agree": 0, "disagree": 0, "too_close_to_tell": 2}, "on_each_pair's_order": {"agree": 0, "disagree": 0, "too_close_to_tell": 1}, "mean_difference": -0.03, "mean_absolute_difference_as_percent_of_the_mean_size": null, "mean_absolute_difference_in_changes_between_members_as_percent_of_their_mean_size": null}}}]}